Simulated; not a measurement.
{"step": "Ru(EtCp)* + O* → Ru(cyclo[C(CH2CH2)CHCHCHCH])* + OH*", "abbreviations": {"EtCp": "ethylcyclopentadienyl, C7H9"}, "face": "Ru(10-11)", "about": "Part of a network of reactions for the thermal atomic layer deposition of Ru on itself. The slab was cut from the crystal at rev-vdW-DF2's lattice (a = 2.711, c = 4.276 Å), and is 6.5 Å thick, with its lowest 50% of atoms held. In rev-vdW-DF2 its surface energy is 10% above that of the lowest face that was tried, (0001). In rev-vdW-DF2's tests of this slab with Cl, CO and an adatom, a finer k-mesh than the energies' moved an energy of adsorption by up to 0.02 eV (1.0%), a wider cell (where the site was the same) by 0.008 eV (0.4%), and more held layers by 0.09 eV (4.8%), where the percentages are of those energies' mean size.", "method": "Plane-wave PAW DFT in our DFT code. rev-vdW-DF2 made the structures and vibrations, from starts that learned potentials proposed, and r²SCAN+rVV10, optB88-vdW and RPBE are single points on those structures. optB88-vdW is close kin to rev-vdW-DF2, so their agreement shows little, and RPBE has no dispersion, so it binds large fragments too weakly. A star marks what is adsorbed. Each fragment is alone in its cell on a clean face, where a film that grows is crowded and rough. Energies are electronic, with no zero-point energy unless they say so. The slab is Ru56, with its lowest 28 atoms held, in a cell of 0.93 nm² by 25 Å, with a dipole correction. Its k-mesh is 2×2 shifted for structures and 3×3 for energies, which are extrapolated from a Gaussian smearing of 0.2 eV. Each energy had a search for lower electronic states. rev-vdW-DF2's also tested for a magnet, and the other methods have spin only where it found one. Wavenumbers are with the slab held still, so by the reduced mass the stretch of a bond to one of its atoms is too low, by up to about half where that atom is much the lighter. Reactants and products are each at their lowest found, and apart, from runs that aren't among those timed here. Atoms count as bonded within 1.22 times the sum of their covalent radii plus 0.1 Å, and hollows of different stacking aren't told apart.", "search": "The learned potential PET-MAD began 18 scans and 40 guesses with the bonds half made, and refined the lowest, which it also tried at 24 other places. Another learned potential climbed from 32 copies of the lowest tops. DFT tried 4 of the lowest paths, and a lower one may exist. Moves between sites and conformers are taken to be faster than the step. One calculator jumped between all these structures, which is the likely cause of any warning on its trajectory's energy.", "known_errors": ["Against 15 barriers of small molecules on Ru, Rh, Ir and NiAl, derived from measurements (three are those of functionals that match molecular beams, one of them RPBE), the mean absolute error was 0.41 eV (46% of the mean size) in rev-vdW-DF2, 0.50 (55%) in r²SCAN+rVV10, 0.35 (39%) in optB88-vdW and 0.16 (18%) in RPBE. On average rev-vdW-DF2 put the 7 from the gas 0.56 eV (77%) too low, the 5 splittings on the surface 0.29 eV (31%) too low and the 3 recombinations 0.28 eV (22%) too high. In rev-vdW-DF2, 29 differences between them of over 0.2 eV (0.87 on average) were 58% off, and 86% had the right sign. So rev-vdW-DF2 missed our pass mark (0.2 eV and 25%, with differences under 50% off and 85% right in sign). RPBE met it. Trends between faces are barely tested. No measured case had a halogen, a precursor or a large ligand, or was on Mo or a silicide.", "In all 26 whole reactions that were checked against tabulated enthalpies (of metal halides, carbonyls and RuO₄), all four methods put the way from the gaseous precursor to the film too far uphill, by a mean 1.6 to 1.9 eV a molecule (47% to 57% of the mean size). Their spread doesn't show this error, and how it's shared among the steps is unknown.", "A random 162 steps were searched again on PET-MAD alone, about three times as hard and from another seed. In rev-vdW-DF2 its top was over 0.1 eV lower (about 14% of a typical barrier) in 24, and that much higher in 11. Only 10 of the lower ones were converged saddles that lead to the products, and those were at most 0.5 eV lower.", "As a test of the program alone, VASP made r²SCAN+rVV10 single points on the same structures for 1099 steps of smaller fragments without spin. Its barriers differed from our DFT code's by a mean 0.004 eV (0.6% of their mean size), and by at most 0.03."], "outcome": "The top is a saddle that was converged on DFT's forces, with a negative curvature along its mode. DFT relaxations from its two sides gave the structures before and after it. Those could stop at 0.05 eV/Å, so either may be a shelf and no true minimum.", "top_above_the_reactants_eV": {"rev-vdW-DF2": 1.53, "r²SCAN+rVV10": 1.53, "optB88-vdW": 1.62, "RPBE": 1.78, "range": "0.25 eV, 15% of their mean size (0.09 eV without RPBE)"}, "reaction_energy_eV": {"rev-vdW-DF2": 0.35, "r²SCAN+rVV10": 0.25, "optB88-vdW": 0.46, "RPBE": 0.71, "range": "0.46 eV, 104% of their mean size (0.21 eV without RPBE)", "signs": "agree"}, "rates": {"about": "By transition-state theory, at kT/h over the highest in free energy of the top and the two sides, with no tunnelling, diffusion or count of equivalent paths. Where two fragments meet, a constant is per site, and is to be multiplied by both coverages. The adsorbate's atoms vibrate harmonically on a rigid slab, with imaginary modes and those under 50 cm⁻¹ raised to that, which understates the entropy of what is loosely bound.", "°C": [200, 300, 400], "forward": {"rev-vdW-DF2_zero_point_change_to_the_top_eV": -0.14, "rev-vdW-DF2_prefactor_over_the_top_at_300_°C_per_s": "8.2e+11", "log10_rate_constant_per_s": {"rev-vdW-DF2": [-2.9, -0.3, 1.5], "r²SCAN+rVV10": [-2.9, -0.3, 1.5], "optB88-vdW": [-3.9, -1.1, 0.9], "RPBE": [-5.6, -2.5, -0.3], "range": [2.7, 2.2, 1.8], "range_without_RPBE": [1.0, 0.8, 0.6]}}, "backward": {"rev-vdW-DF2_zero_point_change_to_the_top_eV": -0.09, "rev-vdW-DF2_prefactor_over_the_top_at_300_°C_per_s": "5.6e+12", "log10_rate_constant_per_s": {"rev-vdW-DF2": [1.1, 3.1, 4.6], "r²SCAN+rVV10": [0.0, 2.3, 3.8], "optB88-vdW": [1.3, 3.3, 4.7], "RPBE": [2.2, 4.1, 5.4], "range": [2.2, 1.8, 1.6], "range_without_RPBE": [1.3, 1.0, 0.9]}}}, "in_rev-vdW-DF2": {"apart": {"Ru(EtCp)*": "Ru to 4 Ru", "O*": "O to 3 Ru", "Ru(cyclo[C(CH2CH2)CHCHCHCH])*": "Ru to 4 Ru; C to 2 Ru; H to 1 Ru", "OH*": "O to 3 Ru"}, "along_the_path": {"before": {"eV_against_the_top_on_the_structures_mesh": -1.58, "parting_C2–H4_Å": 1.1, "forming_H4–O18_Å": 2.92, "bonded": "Ru to 4 Ru; O to 3 Ru"}, "top": {"eV_against_the_top_on_the_structures_mesh": 0.0, "parting_C2–H4_Å": 1.49, "forming_H4–O18_Å": 1.2, "bonded": "Ru to 4 Ru; C to 1 Ru; H to 1 Ru; O to 3 Ru"}, "after": {"eV_against_the_top_on_the_structures_mesh": -0.66, "parting_C2–H4_Å": 2.62, "forming_H4–O18_Å": 0.98, "bonded": "Ru to 4 Ru; C to 2 Ru; H to 1 Ru; O to 2 Ru"}}, "at_the_top": {"bonds_to_the_slab_Å": {"Ru1–Ru(s)": [2.45, 2.5, 2.6, 2.61], "C2–Ru(s)": [2.35], "H4–Ru(s)": [1.92], "O18–Ru(s)": [2.06, 2.08, 2.22]}, "own_bonds_Å": {"C2–C6": 1.54, "Ru1–C9": 2.27, "C6–C9": 1.51, "Ru1–C10": 2.25, "C9–C10": 1.44, "Ru1–C12": 2.26, "C10–C12": 1.43, "Ru1–C14": 2.28, "C12–C14": 1.43, "Ru1–C16": 2.29, "C9–C16": 1.44, "C14–C16": 1.43, "H4–O18": 1.2}, "bader_charge_e": -0.69, "bader_charges_e": {"Ru1": 0.24, "C2": -0.3, "C6": 0.07, "C9": -0.08, "C10": -0.11, "C12": -0.1, "C14": -0.1, "C16": -0.11, "O18": -0.96}, "work_function_eV": {"clean": 5.2, "with_it": 4.21}, "d_band_centre_of_the_bonded_atoms_when_clean_eV": -1.38, "largest_move_of_a_slab_atom_Å": 0.17, "wavenumbers_cm-1": "1299i 58 72 93 105 130 159 184 240 287 291 307 316 337 372 433 535 554 563 590 670 778 792 813 830 853 865 888 937 987 1014 1033 1041 1084 1142 1170 1195 1232 1282 1322 1343 1355 1384 1413 1446 1551 2886 2888 2915 2933 3131 3136 3145 3157", "structure_Å": "Ru1 0.00 0.00 1.56; C2 -0.56 -3.72 2.38; H3 -0.30 -4.63 2.97; H4 -1.59 -4.70 1.91; H5 0.42 -3.38 2.00; C6 -1.24 -2.65 3.26; H7 -2.27 -2.45 2.93; H8 -1.32 -3.03 4.29; C9 -0.51 -1.33 3.33; C10 -1.13 -0.04 3.49; H11 -2.21 0.14 3.52; C12 -0.11 0.95 3.60; H13 -0.27 2.02 3.72; C14 1.15 0.29 3.50; H15 2.13 0.77 3.52; C16 0.91 -1.11 3.34; H17 1.67 -1.87 3.22; O18 -2.27 -5.53 1.39; Ru(s) 1.31 1.36 -0.25; Ru(s) 1.37 -1.29 -0.24; Ru(s) -1.32 1.50 0.05; Ru(s) -1.33 -1.38 0.02; Ru(s) -1.27 -3.97 0.16; Ru(s) -3.51 -5.35 -0.27; Ru(s) -1.33 -6.76 0.03"}}, "run_times": ["a search for a fragment's poses with the learned potential PET-MAD (73 atoms): 684 s on 16 vCPUs (AMD EPYC).", "a search for a step's saddles with the learned potential PET-MAD (74 atoms): 829 s on 16 vCPUs (AMD EPYC).", "rev-vdW-DF2 search for a saddle and its ends in our DFT code, with the learned potential PET-MAD choosing the steps, 2 runs (74 atoms): 387 to 1,509 s each on 16 vCPUs (AMD EPYC, Intel Xeon).", "rev-vdW-DF2 relaxation of a slab in our DFT code (56 atoms): 27 s on 16 vCPUs (AMD EPYC).", "rev-vdW-DF2 single point on a slab in our DFT code, with a search for lower electronic states, 3 runs (56 to 74 atoms): 19 to 386 s each on 16 vCPUs (AMD EPYC).", "r²SCAN+rVV10 single point on a slab in our DFT code, with a search for lower electronic states, 2 runs (56 to 74 atoms): 107 to 243 s each on 16 vCPUs (AMD EPYC, Intel Xeon).", "optB88-vdW single point on a slab in our DFT code, with a search for lower electronic states, 2 runs (56 to 74 atoms): 64 to 68 s each on 16 vCPUs (Intel Xeon).", "RPBE single point on a slab in our DFT code, with a search for lower electronic states, 2 runs (56 to 74 atoms): 29 to 47 s each on 16 vCPUs (AMD EPYC, Intel Xeon).", "searches for saddles and their ends with a learned potential, and not DFT (74 atoms): 22 s on one shared H100.", "rev-vdW-DF2 force constants of an adsorbate by finite differences in our DFT code, 3 runs (74 atoms): 501 to 738 s each on 16 vCPUs (AMD EPYC, Intel Xeon)."]}